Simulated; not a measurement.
{"formula": "Pd9Bi2Te", "space_group": "P4/mmm", "property": "relaxed structure and formation energy", "method": {"name": "r²SCAN", "program": "dft", "known_error": "On compounds other than oxides and halides in our tests, it missed measured formation enthalpies by 0.06 eV per atom and volumes by 1.6% on average. Its competing phases and elements may have used any of our builds. Put on one zero, their energies agreed within 0.13 meV per atom in nine of ten, but about one magnetic run in fifty ended in another state."}, "notes": ["A learned potential took the relaxation's first steps, and DFT finished it. No distortion of lower symmetry was looked for, except any that an order of spins or orbitals brings, so the crystal may be unstable against one.", "The values with spin–orbit coupling rest on a further run, with no atom moved. All the others leave it out. In our tests on four compounds of Pb, formation energies lay 0.12 eV per atom below measured enthalpies on average without the coupling, and 0.03 below with it.", "The hull is built from a list of measured and predicted phases of these elements, in the same method. Most of those were relaxed by a learned potential and then loosely by DFT, which in a few left the potential's cell as it was.", "In our tests the cohesive energies of 22 transition metals missed by 0.4 eV per atom on average, and a compound carries its elements' errors in proportion.", "Without spin–orbit coupling, which lowers free atoms of Tl, Pb, Bi and Po, the cohesive energy is too high.", "The states at the Fermi level are averaged over about 0.1 eV.", "A label such as Pd1 counts that element's sites, in the structure's order.", "The formation energy is relative to fcc Pd (ferromagnetic in r²SCAN, unlike the real metal; the moments lower that metal by about 10 meV per Pd atom), rhombohedral Bi and trigonal Te.", "Our list of phases has no other structure of this formula, so none was compared."], "structure": {"cell": {"a": 4.075, "c": 12.384}, "sites": [["Pd", "1a", 0, 0, 0], ["Pd", "2e", 0, 0.5, 0.5], ["Pd", "2g", 0, 0, 0.3358], ["Pd", "4i", 0, 0.5, 0.1672], ["Bi", "2h", 0.5, 0.5, 0.3299], ["Te", "1c", 0.5, 0.5, 0]], "relaxed_in": "r²SCAN", "before_relaxation": {"source": "a calculated one from the Alexandria database", "space_group": "P4/mmm", "cell": {"a": 4.115, "c": 12.445}, "sites": [["Pd", "1a", 0, 0, 0], ["Pd", "2e", 0, 0.5, 0.5], ["Pd", "2g", 0, 0, 0.3337], ["Pd", "4i", 0, 0.5, 0.1651], ["Bi", "2h", 0.5, 0.5, 0.3304], ["Te", "1c", 0.5, 0.5, 0]]}}, "values": {"formation_energy_eV_per_atom": -0.191, "energy_above_hull_meV_per_atom": 65, "cohesive_energy_eV_per_atom": 3.84, "band_gap_eV": 0.0, "states_at_fermi_level_per_eV_per_atom": 0.91, "unenhanced_sommerfeld_coefficient_mJ_per_K2_per_mol_of_atoms": 2.15, "density_g_per_cm3": 12.14, "volume_Å3_per_atom": 17.14, "magnetic_order": "none", "formation_energy_with_spin_orbit_eV_per_atom": -0.152, "band_gap_with_spin_orbit_eV": 0.0, "states_at_fermi_level_with_spin_orbit_per_eV_per_atom": 0.83, "dimensions_of_bonding": 3, "is_polar": false, "nearest_neighbours_Å": {"Pd–Bi": 2.87, "Pd–Pd": 2.88, "Pd–Te": 2.88}, "neighbours": {"Pd1": "4 Te at 2.88 Å and 8 Pd at 2.91 Å", "Pd2": "8 Pd at 2.88 Å and 4 Bi at 2.93 Å [cuboctahedron]", "Pd3": "8 Pd (4 at 2.88 and 4 at 2.92 Å) and 4 Bi at 2.88 Å [cuboctahedron]", "Pd4": "2 Bi at 2.87 Å, 8 Pd (4 at 2.88, 2 at 2.91 and 2 at 2.92 Å) and 2 Te at 2.91 Å", "Bi": "12 Pd (4 at 2.87, 4 at 2.88 and 4 at 2.93 Å) [cuboctahedron]", "Te": "12 Pd (4 at 2.88 and 8 at 2.91 Å) [TePd₁₂ cuboctahedron]"}, "lowest_mixture_of_other_formulas": [{"formula": "Pd3Bi", "space_group": "Pmma", "share_of_atoms": 0.417, "formation_energy_eV_per_atom": -0.239, "structure_is_from": "the Materials Project"}, {"formula": "Pd5Bi", "space_group": "C2/m", "share_of_atoms": 0.375, "formation_energy_eV_per_atom": -0.195, "structure_is_from": "Alexandria"}, {"formula": "Pd3Te2", "space_group": "R32", "share_of_atoms": 0.208, "formation_energy_eV_per_atom": -0.398, "structure_is_from": "OQMD"}], "energy_above_that_mixture_meV_per_atom": 65}, "notes_on_the_results": {"notes": ["Through its 4 Te, Pd1 shares edges with 12 Pd, and corners with 20 Pd (Pd–Te–Pd 120 to 180°). Through its 2 Te, Pd4 shares edges with 3 Pd, and corners with 16 Pd (Pd–Te–Pd 59 to 180°). That count leaves out Bi.", "No lower state came from starting with parallel or opposed spins. The first, coarse run had moments, which died in the relaxation."]}, "run_times": {"relaxation_and_ground_state": ["The learned potential PET-MAD, first guess at the structure, which DFT may not use (12 atoms): 43 s on 4 vCPUs (AMD EPYC).", "r²SCAN single point, 18 runs (12 atoms): from 13 s (144 k-points, light settings) to 49 s (144 k-points, spin-polarised, light settings) on 4 vCPUs (Intel Xeon), summing to 9.4 min.", "r²SCAN single point, 3 runs (24 atoms, 72 k-points, spin-polarised, light settings): 12 to 20 s each on 16 vCPUs (AMD EPYC), summing to 50 s.", "r²SCAN relaxation, 2 runs (12 atoms, 243 k-points, spin-polarised, 6 steps): 14 to 32 s each on 16 vCPUs.", "r²SCAN single point with band energies (12 atoms, 256 k-points, bands at 130 k-points): 8 s on 16 vCPUs (AMD EPYC).", "r²SCAN single point with density of states (12 atoms, 147 k-points, 1,176-point k-mesh for the density of states): 13 s on 16 vCPUs (Intel Xeon).", "r²SCAN+SOC single point with density of states (12 atoms, 147 k-points, 1,176-point k-mesh for the density of states): 30 s on 16 vCPUs (AMD EPYC).", "Together these used 80 vCPU-minutes."]}}